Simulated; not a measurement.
{"formula": "Si", "space_group": "Ia-3", "property": "electric field gradients and quadrupole couplings", "method": {"name": "r²SCAN", "program": "dft", "known_error": "In our tests on 74 crystals, 83 quadrupole couplings of various elements lay typically 10% from the measured ones, and within 25% four times in five, though small ones can be far off."}, "notes": ["The gradients are for atoms at rest. Vzz is the tensor's principal value of largest size."], "caution": "The crystal's structure or ground state is in some doubt; see the notes after the results.", "structure": {"cell": {"a": 6.647}, "sites": [["Si", "16c", 0.1007, 0.1007, 0.1007]], "relaxed_in": "r²SCAN", "starting_structure": "a calculated one from the Materials Project"}, "values": {"sites": {"Si": {"Vzz_1e21_V_per_m2": -1.41, "asymmetry": 0.0, "Vzz_axis": "along ⟨111⟩ (towards a neighbouring Si)"}}}, "ground_state": {"method": "r²SCAN", "program": "dft", "energy_above_hull_meV_per_atom": 186, "magnetic_order": "none"}, "notes_on_the_results": {"notes": ["Among the atoms of Si, Vzz lies along 4 different directions.", "By Löwdin's projections, Si's p orbital along the axis of Vzz holds 0.95 electrons, and the two across it 0.91 each on average. These counts move charge from anions to cations, so they compare only between sites with like neighbours, and to about 0.03 electron. In our tests an imbalance of under 0.2 electron followed the gradient poorly.", "The remaining notes are on the crystal's structure and ground state.", "Another structure of this formula, a measured one (COD 4104917) in space group Fd-3m, lies 186 meV per atom below the crystal.", "The ground state's bands, in r²SCAN, touch or overlap only slightly, and that functional can close a real gap."]}, "run_times": {"this_property": ["r²SCAN single point with electric field gradients (8 atoms, 14×14×14 k-mesh): 3 s on 16 vCPUs (AMD EPYC).", "r²SCAN single point with electric field gradients (8 atoms, 11×11×11 k-mesh): 5 s on 4 vCPUs (AMD EPYC).", "r²SCAN single point (8 atoms, 9×9×9 k-mesh): 5 s on 4 vCPUs (AMD EPYC).", "Together these used 88 vCPU-seconds."]}}